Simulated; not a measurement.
{"formula": "LaYPt2Ga2", "space_group": "P-3m1", "property": "relaxed structure and formation energy", "method": {"name": "r²SCAN", "program": "dft", "known_error": "On alloys and other crystals with few anions or none in our tests, it missed measured formation enthalpies by 0.05 eV per atom and volumes by 1.5% on average. Its competing phases and elements may have used any of our builds. Put on one zero, their energies agreed within 0.13 meV per atom in nine of ten, but about one magnetic run in fifty ended in another state."}, "notes": ["A learned potential took the relaxation's first steps, and DFT finished it. No distortion of lower symmetry was looked for, except any that an order of spins or orbitals brings, so the crystal may be unstable against one.", "The values with spin–orbit coupling rest on a further run, with no atom moved. All the others leave it out.", "The hull is built from a list of measured and predicted phases of these elements, in the same method. Most of those were relaxed by a learned potential and then loosely by DFT, which in a few left the potential's cell as it was.", "In our tests the cohesive energies of 22 transition metals missed by 0.4 eV per atom on average, and a compound carries its elements' errors in proportion.", "The states at the Fermi level are averaged over about 0.1 eV.", "The formation energy is relative to double hcp La, hcp Y (ferromagnetic in r²SCAN, unlike the real metal; the moments lower that metal by about 40 meV per Y atom), fcc Pt and α-Ga.", "Our list of phases has no other structure of this formula, so none was compared."], "structure": {"cell": {"a": 4.456, "c": 7.411}, "sites": [["La", "1a", 0, 0, 0], ["Y", "1b", 0, 0, 0.5], ["Pt", "2d", "1/3", "2/3", 0.2783], ["Ga", "2d", "1/3", "2/3", 0.7213]], "relaxed_in": "r²SCAN", "before_relaxation": {"source": "a calculated one from the Alexandria database", "space_group": "P-3m1", "cell": {"a": 4.5, "c": 7.327}, "sites": [["La", "1a", 0, 0, 0], ["Y", "1b", 0, 0, 0.5], ["Pt", "2d", "1/3", "2/3", 0.2762], ["Ga", "2d", "1/3", "2/3", 0.7223]]}}, "values": {"formation_energy_eV_per_atom": -1.138, "energy_above_hull_meV_per_atom": 25, "cohesive_energy_eV_per_atom": 5.32, "band_gap_eV": 0.0, "states_at_fermi_level_per_eV_per_atom": 0.68, "unenhanced_sommerfeld_coefficient_mJ_per_K2_per_mol_of_atoms": 1.61, "density_g_per_cm3": 9.87, "volume_Å3_per_atom": 21.24, "magnetic_order": "none", "formation_energy_with_spin_orbit_eV_per_atom": -1.129, "band_gap_with_spin_orbit_eV": 0.0, "states_at_fermi_level_with_spin_orbit_per_eV_per_atom": 0.64, "dimensions_of_bonding": 3, "is_polar": false, "nearest_neighbours_Å": {"Pt–Ga": 2.57, "Y–Ga": 3.05, "La–Pt": 3.3}, "neighbours": {"La": "6 Pt at 3.30 Å, 6 Ga at 3.30 Å and 2 Y at 3.71 Å", "Y": "6 Ga at 3.05 Å, 6 Pt at 3.05 Å and 2 La at 3.71 Å", "Pt": "4 Ga (3 at 2.57 and 1 at 3.28 Å), 3 Y at 3.05 Å and 3 La at 3.30 Å", "Ga": "4 Pt (3 at 2.57 and 1 at 3.28 Å), 3 Y at 3.05 Å and 3 La at 3.30 Å"}, "lowest_mixture_of_other_formulas": [{"formula": "LaPtGa", "space_group": "Pnma", "share_of_atoms": 0.5, "formation_energy_eV_per_atom": -1.123, "structure_is_from": "the Materials Project"}, {"formula": "YPtGa", "space_group": "Pnma", "share_of_atoms": 0.5, "formation_energy_eV_per_atom": -1.203, "structure_is_from": "the Materials Project"}], "energy_above_that_mixture_meV_per_atom": 25}, "notes_on_the_results": {"notes": ["No lower state came from starting with parallel or opposed spins."]}, "run_times": {"relaxation_and_ground_state": ["The learned potential PET-MAD, first guess at the structure, which DFT may not use (6 atoms): 9 s on 4 vCPUs (AMD EPYC).", "r²SCAN single point, 8 runs (6 atoms): from 8 s (75 k-points, spin-polarised) to 14 s (288 k-points, spin-polarised, light settings) on 4 vCPUs (AMD EPYC), summing to 87 s.", "r²SCAN single point, 2 runs (12 atoms, 144 k-points, spin-polarised, light settings): 10 to 11 s each on 16 vCPUs (AMD EPYC).", "r²SCAN relaxation (6 atoms, 375 k-points, 6 steps): 21 s on 4 vCPUs (AMD EPYC).", "r²SCAN single point with band energies (6 atoms, 450 k-points, bands at 202 k-points): 22 s on 4 vCPUs (AMD EPYC).", "r²SCAN single point with density of states (6 atoms, 196 k-points, 1,568-point k-mesh for the density of states): 10 s on 4 vCPUs (AMD EPYC).", "r²SCAN+SOC single point with density of states (6 atoms, 196 k-points, 1,568-point k-mesh for the density of states): 16 s on 16 vCPUs (AMD EPYC).", "Together these used 20 vCPU-minutes."]}}